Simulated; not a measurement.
{"guest": "In", "face": "Pd(100)", "about": "In in place of Pd, from the face inwards. That bears on whether it gathers at the face of a growing film of Pd, or is buried in it.", "method": "Plane-wave PAW DFT in VASP 6.6.1, with its usual datasets at 450 eV. rev-vdW-DF2 made the structures, from the proposals of the learned potential PET-MAD. RPBE, BEEF-vdW and r²SCAN+rVV10 are single points on those, with all lengths scaled to each one's own lattice. The face is an ideal one, in a small cell with no other defect, and energies are electronic unless they say otherwise. The slab is Pd48, 9.7 Å thick with its lowest 16 atoms held, in a cell of 0.61 nm² by 23.3 Å. Its k-mesh is 3×3 for structures and 5×5 for energies, which are extrapolated from a Gaussian smearing of 0.2 eV, and have a dipole correction. The slab's runs have no spin, and each state was tested for a magnet from one start in rev-vdW-DF2. Against rev-vdW-DF2's, lengths are +1.8% in RPBE, +1.8% in BEEF-vdW, -0.3% in r²SCAN+rVV10. The guest is counted from InH3 less 3/2 H2, in the gas, and the atom that it replaces from solid Pd.", "search": "One Pd atom was replaced in each of 3 of its planes. At each site, PET-MAD relaxed 32 starts up to 1.5 Å off the site, and DFT the lowest one or two that stayed within 2.4 Å of it and left the other atoms on theirs. Any structure in which whole planes of the film had slid was set aside, even if lower, since these values are for the unfaulted film. The guest may be lower between the atoms, on top of the face, or where a neighbour has filled the site, none of which is sought here, and nor is any barrier.", "known_errors": ["Our check against measurements, mostly quoted ones, had only lone atoms in pure metals, with no halogen and only two on a lattice site. It added the interstitials' zero-point energies. For the deepest H's energy against the enthalpy of solution in the bulk, in 14 cases (H), rev-vdW-DF2 was off by a mean 0.11 eV (24% of their mean size), and by 21% in the changes between them, which met our mark. The first figure is 42% in RPBE, 52% in BEEF-vdW and 23% in r²SCAN+rVV10. For the face's state against the deepest, beside the enthalpy of segregation, in 15 cases (C, S, Si and H), rev-vdW-DF2 was off by a mean 0.29 eV (23% of their mean size), and by 56% in the changes between them, which missed our mark. The first figure is 25% in RPBE, 25% in BEEF-vdW and 30% in r²SCAN+rVV10. Those on a lattice site were off by 0.70 eV (50%) and 0.75 eV (79%), against measurements that we had marked beforehand as weak.", "In random samples, the differences between a case's states and tops moved by a mean 0.01 eV (1% of their mean size) and at most 0.10 eV, in 174 cases, with two more k-points each way in rev-vdW-DF2. Lone atoms' formation energies then moved by a mean 0.01 eV (1% of their mean size) and at most 0.14 eV, in 171 cases. The Bader charges' grid wasn't tested.", "Our DFT code, a second code with its own datasets, differed on the energies between states and tops by a mean 0.02 eV (1% of their mean size) and at most 0.14 eV, in 122 cases, and in r²SCAN+rVV10 by a mean 0.02 eV (1% of their mean size) and at most 0.15 eV, in 122 cases. It didn't repeat the formation energies.", "On lattice sites, a larger slab moved those differences in rev-vdW-DF2 by a mean 0.11 eV (13% of their mean size) and at most 0.53 eV, in 18 cases, and the formation energies by a mean 0.09 eV (5% of their mean size) and at most 0.59 eV, in 20 cases.", "Between the atoms, a larger slab moved those differences in rev-vdW-DF2 by a mean 0.08 eV (4% of their mean size) and at most 0.37 eV, in 9 cases, and the formation energies by a mean 0.05 eV (4% of their mean size) and at most 0.20 eV, in 9 cases.", "With three times the starts, on the same potential, 1 of 119 states and 1 of 15 tops were new or over 0.05 eV lower."], "sites": [{"site_under_the_outermost_atoms_Å": 0.0, "the_guest_lies": "in the site", "formation_energy_eV": {"rev-vdW-DF2": -4.33, "RPBE": -3.69, "BEEF-vdW": -4.07, "r²SCAN+rVV10": -4.41, "range": "0.72 eV, 17% of their mean size", "signs": "agree"}, "energy_over_that_at_3.9_Å_eV": {"rev-vdW-DF2": -0.32, "RPBE": -0.12, "BEEF-vdW": -0.09, "r²SCAN+rVV10": -0.22, "range": "0.23 eV, 123% of their mean size", "signs": "agree"}, "in_rev-vdW-DF2": {"move_off_the_site_Å": 0.22, "height_over_the_clean_face's_outermost_atoms_Å": 0.22, "nearest_neighbours_Å": {"Pd": [2.79, 2.79, 2.8, 2.8, 2.88, 2.88, 2.88, 2.88]}, "bader_charge_e": 0.65, "largest_move_of_a_film_atom_Å": 0.03, "it_and_its_neighbours_Å": "In 0.00 0.00 0.22; Pd -1.97 -1.97 0.02; Pd 1.97 -1.97 0.02; Pd -1.97 1.97 0.02; Pd 1.97 1.97 0.02; Pd 0.00 -1.95 -1.90; Pd 0.00 1.95 -1.90; Pd -1.95 0.00 -1.90; Pd 1.95 0.00 -1.90"}}, {"site_under_the_outermost_atoms_Å": 1.9, "the_guest_lies": "in the site", "formation_energy_eV": {"rev-vdW-DF2": -4.12, "RPBE": -3.67, "BEEF-vdW": -4.07, "r²SCAN+rVV10": -4.31, "range": "0.64 eV, 16% of their mean size", "signs": "agree"}, "energy_over_that_at_3.9_Å_eV": {"rev-vdW-DF2": -0.1, "RPBE": -0.1, "BEEF-vdW": -0.09, "r²SCAN+rVV10": -0.12, "range": "0.03 eV, 29% of their mean size", "signs": "agree"}, "in_rev-vdW-DF2": {"move_off_the_site_Å": 0.08, "height_over_the_clean_face's_outermost_atoms_Å": -1.85, "nearest_neighbours_Å": {"Pd": [2.77, 2.77, 2.77, 2.77, 2.77, 2.77, 2.77, 2.77, 2.82, 2.82, 2.82, 2.82]}, "bader_charge_e": 0.85, "largest_move_of_a_film_atom_Å": 0.09, "it_and_its_neighbours_Å": "In 0.00 0.00 -1.85; Pd -1.98 0.00 0.08; Pd 1.98 0.00 0.09; Pd 0.00 1.98 0.08; Pd 0.00 -1.98 0.09; Pd 1.96 -1.96 -1.89; Pd 1.96 1.96 -1.90; Pd -1.96 1.96 -1.90; Pd -1.96 -1.96 -1.90; Pd -1.96 0.00 -3.87; Pd 0.00 1.96 -3.87; Pd 0.00 -1.96 -3.87; Pd 1.96 0.00 -3.87"}}, {"site_under_the_outermost_atoms_Å": 3.9, "the_guest_lies": "in the site", "formation_energy_eV": {"rev-vdW-DF2": -4.02, "RPBE": -3.58, "BEEF-vdW": -3.98, "r²SCAN+rVV10": -4.19, "range": "0.61 eV, 15% of their mean size", "signs": "agree"}, "in_rev-vdW-DF2": {"move_off_the_site_Å": 0.04, "height_over_the_clean_face's_outermost_atoms_Å": -3.84, "nearest_neighbours_Å": {"Pd": [2.77, 2.77, 2.78, 2.78, 2.79, 2.79, 2.79, 2.79, 2.8, 2.8, 2.8, 2.8]}, "bader_charge_e": 0.82, "largest_move_of_a_film_atom_Å": 0.09, "it_and_its_neighbours_Å": "In 0.00 0.00 -3.84; Pd 1.96 1.96 -3.85; Pd -1.96 1.96 -3.85; Pd -1.96 -1.96 -3.85; Pd 1.96 -1.96 -3.85; Pd 0.00 1.96 -1.86; Pd -1.96 0.00 -1.87; Pd 1.96 0.00 -1.87; Pd 0.00 -1.97 -1.87; Pd -1.96 0.00 -5.83; Pd 0.00 1.96 -5.83; Pd 1.96 0.00 -5.83; Pd 0.00 -1.97 -5.83"}}], "run_times": ["rev-vdW-DF2 single points on a crystal at several volumes in VASP (1 atoms): 374 s on 16 vCPUs (AMD EPYC).", "RPBE single points on a crystal at several volumes in VASP (1 atoms): 25 s on 16 vCPUs (AMD EPYC).", "BEEF-vdW single points on a crystal at several volumes in VASP (1 atoms): 225 s on 16 vCPUs (Intel Xeon).", "r²SCAN+rVV10 single points on a crystal at several volumes in VASP (1 atoms): 84 s on 16 vCPUs (AMD EPYC).", "a search with the learned potential PET-MAD, 4 runs (48 atoms): 34 to 67 s each on 16 vCPUs (AMD EPYC, Intel Xeon).", "rev-vdW-DF2 relaxation of a slab in VASP, with the learned potential PET-MAD choosing the steps, 5 runs (48 atoms): 444 to 585 s each on 16 vCPUs (AMD EPYC, Intel Xeon).", "rev-vdW-DF2 single point on a slab in VASP, with Bader's charges by critic2, 4 runs (48 atoms): 522 to 998 s each on 16 vCPUs (AMD EPYC, Intel Xeon).", "RPBE, BEEF-vdW and r²SCAN+rVV10 single points on a slab in VASP, 4 runs (48 atoms): 2,596 to 4,672 s each on 16 vCPUs (AMD EPYC, Intel Xeon).", "rev-vdW-DF2 test for spin in VASP, 4 runs (48 atoms): 1,057 to 1,380 s each on 16 vCPUs (AMD EPYC, Intel Xeon).", "rev-vdW-DF2 relaxation of a molecule, and its single points in four functionals, in VASP, 2 runs (2 to 4 atoms): 132 to 344 s each on 16 vCPUs (AMD EPYC)."]}